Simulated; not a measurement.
{"formula": "In7Sb", "space_group": "Fm-3m", "property": "Mössbauer parameters", "of": {"nucleus": "121Sb"}, "method": {"name": "r²SCAN", "program": "dft", "known_error": "In our tests its isomer shifts missed 16 measured ones by 0.5 mm/s on average, and its quadrupole couplings missed 83 measured ones of various elements, three of them Sb's, by 10% in the median."}, "notes": ["The parameters are for atoms at rest. Velocities are for the γ ray of 37.13 keV.", "The isomer shift is against InSb, from the density at the nucleus by a straight line that is fitted to the measured shifts of 16 sites. In our tests that line put InSb itself at +0.47 mm/s, and not at zero. How well it ranks similar crystals hasn't been tested.", "The values leave out spin–orbit coupling."], "structure": {"cell": {"a": 9.496}, "sites": [["In", "4a", 0, 0, 0], ["In", "24d", 0, 0.25, 0.25], ["Sb", "4b", 0.5, 0.5, 0.5]], "relaxed_in": "r²SCAN", "starting_structure": "a calculated one from the Alexandria database"}, "values": {"sites": {"Sb": {"isomer_shift_mm_per_s": -2.99, "quadrupole_coupling_mm_per_s": 0}}}, "ground_state": {"method": "r²SCAN", "program": "dft", "energy_above_hull_meV_per_atom": 96, "magnetic_order": "none"}, "notes_on_the_results": {"notes": ["By Löwdin's projections, Sb's valence shell holds 1.72 s and 3.16 p electrons. These counts move charge from anions to cations, so they compare only between sites with like neighbours, and to about 0.03 electron. In a few test crystals an s electron was worth about −19 mm/s of shift, and a p electron +1."]}, "run_times": {"this_property": ["r²SCAN single point with electric field gradients, 2 runs (8 atoms): 11 s (1,024 k-points) and 16 s (12×12×12 k-mesh) on 4 vCPUs (AMD EPYC).", "r²SCAN single point (8 atoms, 432 k-points): 10 s on 4 vCPUs (AMD EPYC).", "Together these used 2.5 vCPU-minutes."]}}